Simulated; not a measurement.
{"formula": "FePd2F8", "space_group": "C2/m", "property": "lattice thermal conductivity", "of": {"temperature_K": 300}, "method": {"name": "harmonic phonons by finite displacements in r²SCAN+U", "program": "Our DFT code for the forces and phonopy 4.13 for the interpolation, with our own scripts for the force constants and sums", "known_error": "In our tests of r²SCAN, 11 of 136 crystals with a measured structure had an imaginary mode, and in 7 crystals whose lowest mode was at 20i to 73i cm⁻¹, VASP's lay within 9 cm⁻¹ of it."}, "notes": ["The electrons are smeared by 0.15 eV, which weakens any anomaly that comes from the Fermi surface.", "r²SCAN can invent an imaginary mode in a magnetic metal: in our test it gave a stable ferromagnet (hcp Co) a large one, in two programs.", "The k-points can move a metal's low modes far: in our tests a denser mesh raised one by half in one metal, and made a large imaginary one real in another.", "Wavevectors q are in the reciprocal axes of the conventional cell.", "The remaining notes are on the crystal's structure and ground state.", "r²SCAN+U can choose the wrong magnetic order, or give one to a crystal that really has none."], "caution": "Some of these results are doubtful; see the notes after them.", "values": {"conductivity_W_per_m_K": null}, "structure": {"cell": {"a": 8.876, "b": 6.619, "c": 4.833, "beta": 97.26}, "sites": [["Fe", "2a", 0, 0, 0], ["Pd", "4i", 0.3735, 0, 0.7485], ["F", "4i", 0.1506, 0, 0.7462], ["F", "4i", 0.4085, 0, 0.2554], ["F", "8j", 0.1197, 0.2001, 0.2296]], "relaxed_in": "r²SCAN+U (U = 2.5 eV on Fe)", "starting_structure": "a calculated one from the Alexandria database"}, "ground_state": {"method": "r²SCAN+U", "program": "our DFT code", "energy_above_hull_meV_per_atom": 84, "magnetic_order": "antiferromagnetic", "kind_of_order_is_decided_in_this_method": false}, "notes_on_the_results": {"notes": ["No conductivity was calculated, since the Boltzmann equation needs every phonon to be real.", "The imaginary modes weren't calculated again with more k-points, although too few can make one where the bands are steep.", "There are imaginary modes at 3 of the 6 wavevectors that were calculated. The lowest calculated mode is 165i cm⁻¹ at q = (1/2, 1/2, 1/2). It has 96% of its kinetic energy on F, and moves the atoms mostly along c. F moves furthest. So the crystal, as calculated, would distort at 0 K, unless zero-point motion prevents it. Heat can make such a structure stable, which harmonic phonons can't show.", "The remaining notes are on the crystal's structure and ground state.", "The magnetic order is undecided, since the lowest states are too close to rank with confidence.", "The crystal comes out as a metal with its U, which suits insulators: a U favours moments, and an order of charges or orbitals that would open a gap can be missed."]}, "run_times": {"this_property": ["Our DFT code, r²SCAN+U single point, 92 runs (spin-polarised): from 27 s (22 atoms, 240 k-points) to 2.7 min (44 atoms, 120 k-points) on 16 vCPUs, summing to 2.3 h.", "phonopy, phonon spectrum and thermal properties from given force constants (11 atoms): 3 s on 4 vCPUs (AMD EPYC).", "phonopy, phonon density of states from given force constants (11 atoms): 2 s on 4 vCPUs (AMD EPYC).", "Together these used 37 vCPU-hours."]}}